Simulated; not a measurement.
{"formula": "Hf2S", "space_group": "P-3m1", "property": "orbital make-up of the electronic states", "method": {"name": "r²SCAN, with Löwdin's projections of the states", "program": "our DFT code", "known_error": "In our tests on 61 crystals, our DFT code and VASP agreed within 0.05 eV on a centre and 1 point on a share nine times in ten, but another choice of orbitals often changes a share by 10 to 60% of itself, and typically moves a centre by 0.1 eV, or by 0.3 for an early metal's d and 0.7 for a metal's p."}, "notes": ["Our DFT code projects the states on free atoms' orbitals, made orthogonal by Löwdin's method, and our own script averages over energy, so counts and shares are approximate.", "A shell's centre is the mean energy of the middle 80% of its filled states, over all its element's atoms, and its marks are the means around their 10% and 90% points. Its count includes its share of the bonds, so a formally empty shell has one too.", "Energies are from the Fermi level, and states are counted down to −17 eV. A shell may have gaps between its marks, so its centre is a mean and needn't be a level. Weight in a distant band can pull a mark far out, and the centre too.", "Densities of states are of both spins, and are converged to about 5%, except beside narrow peaks and in dips. Those at the Fermi level are averaged over about 0.1 eV, so beside a steep edge they take in its tail.", "The rest of the states lies in shells that aren't named, such as most elements' outer s, or in no orbital, as between the atoms. Most metals' empty p shells aren't projected on, so their neighbours' counts and shares take in part of that weight.", "These states are calculated without spin–orbit coupling, which would split Hf 5d."], "caution": "The crystal's structure or ground state is in some doubt; see the notes after the results.", "structure": {"cell": {"a": 3.429, "c": 5.688}, "sites": [["Hf", "2d", "1/3", "2/3", 0.294], ["S", "1a", 0, 0, 0]], "relaxed_in": "r²SCAN", "starting_structure": "a calculated one from the Alexandria database"}, "values": {"filled_shells": {"Hf 5d": {"electrons_per_atom": 3.0, "centre_eV": -2.68, "lower_mark_eV": -8.3, "upper_mark_eV": -0.8}, "S 3p": {"electrons_per_atom": 4.5, "centre_eV": -6.28, "lower_mark_eV": -7.7, "upper_mark_eV": -3.9}}, "states_at_the_fermi_level_per_eV_per_atom": 0.24, "mean_states_per_eV_per_atom_in_ranges_from_the_fermi_level": {"−1.5 to 0 eV": 0.5, "−0.3 to 0 eV": 0.22, "0 to 0.3 eV": 0.3, "0 to 1.5 eV": 0.7}, "shares_at_the_fermi_level_percent": {"Hf 5d": 90, "S 3p": 3, "the rest": 7}, "states_at_the_fermi_level_per_eV_per_atom_of_its_element": {"Hf 5d": 0.33, "S 3p": 0.021}}, "ground_state": {"method": "r²SCAN", "program": "our DFT code", "energy_above_hull_meV_per_atom": 30, "magnetic_order": "none"}, "notes_on_the_results": {"notes": ["Within 1.5 eV of the Fermi level the density of states, per eV and atom and averaged over about 0.1 eV, is highest (1.15) at the upper end of that range. Within 1.5 eV of the Fermi level it is lowest (0.20) at −0.35 eV.", "The remaining notes are on the crystal's structure and ground state.", "The crystal lies 30 meV per atom above another structure of this formula, one from the Materials Project in space group P6_3/mmc."]}, "run_times": {"this_property": ["Our DFT code, r²SCAN single point with density of states (3 atoms, 864 k-points, 5,808-point k-mesh for the density of states): 22 s on 4 vCPUs (AMD EPYC)."]}}